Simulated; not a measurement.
{"formula": "RhPt4", "space_group": "I4/m", "property": "Bader charges", "method": {"name": "r²SCAN, with Bader's analysis of the density", "program": "our DFT code", "known_error": "In our tests on over 100 crystals, our DFT code's and VASP's mean charges of an element differed by 0.01 e in the median, and by about 0.3 e at most, in perchlorates, where our DFT code's match a calculation with all the electrons."}, "notes": ["A Bader charge is not an oxidation state: in a salt it's usually smaller, and in an alloy it also counts how the atoms share the space.", "Our own script averages the atoms' charges, and gives any maximum of the density on a bond between two like atoms of a non-metal or metalloid to those atoms.", "Electrons between the atoms, as in an electride, count as an atom's unless the density has a maximum there.", "The values leave out spin–orbit coupling.", "The remaining notes are on the crystal's structure and ground state.", "The magnetic orders were compared without spin–orbit coupling, which is strong on Rh, and can change which is lowest.", "r²SCAN can give a metal moments that are too large, or that the real one lacks, and can choose the wrong order."], "structure": {"cell": {"a": 6.2, "c": 3.917}, "sites": [["Rh", "2a", 0, 0, 0], ["Pt", "8h", 0.2011, 0.3985, 0]], "relaxed_in": "r²SCAN", "starting_structure": "a calculated one from the Alexandria database"}, "values": {"mean_charges_e": {"Rh": 0.3, "Pt": -0.08}, "mean_basin_volumes_Å3": {"Rh": 13.4, "Pt": 15.5}}, "ground_state": {"method": "r²SCAN", "program": "our DFT code", "energy_above_hull_meV_per_atom": 0, "magnetic_order": "ferromagnetic"}, "run_times": {"this_property": ["Our DFT code, r²SCAN single point with Bader charges (5 atoms, 1,215 k-points, spin-polarised): 49 s on 4 vCPUs (AMD EPYC)."]}}